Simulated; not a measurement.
{"formula": "Ag3In2(PO4)3", "space_group": "C2/c", "property": "refractive index and optical absorption", "method": {"name": "r²SCAN by independent particles, moved to HSE06's gap, without excitons, local fields, phonons or spin–orbit coupling", "program": "dft", "known_error": "In our tests on 54 crystals with direct gaps over 1.2 eV, it missed the refractive index measured below the gap by 3% on average, while Abbe numbers were about a quarter too high, and absorption near the edge was often only half the measured."}, "notes": ["The onsets share the error of HSE06's gap. In our tests on 80 compounds of Cu or Ag, HSE06 missed the measured gap by 0.35 eV on average, and was usually too narrow.", "The remaining notes are on the crystal's structure and ground state.", "r²SCAN puts Cu's and Ag's filled d levels too high, so such a compound's gap is typically 0.8 to 1.5 eV too narrow, and can close."], "values": {"refractive_index_at_long_wavelengths": 1.79, "electronic_permittivity": 3.22, "refractive_index_at_589_nm": 1.82, "refractive_index_at_589_nm_by_polarisation": {"nearly perpendicular to the ab plane": 1.81, "along b": 1.81, "at 4° from a": 1.83}, "birefringence_at_long_wavelengths": 0.023, "birefringence_at_589_nm": 0.026, "abbe_number": 48, "onset_of_direct_absorption_at_1_per_μm_eV": 4.19, "onset_above_band_gap_eV": 1.19, "onset_of_direct_absorption_at_10_per_μm_eV": 6.27, "direct_absorption_at_589_nm_per_μm": 0, "efficiency_of_an_ideal_solar_cell_0.5_μm_thick_by_direct_absorption_percent": 0.4}, "structure": {"cell": {"a": 12.635, "b": 12.875, "c": 6.621, "beta": 113.61}, "sites": [["Ag", "4a", 0, 0, 0], ["Ag", "4e", 0, 0.2188, 0.25], ["Ag", "4e", 0, 0.4976, 0.25], ["In", "8f", 0.2276, 0.3439, 0.1533], ["P", "4e", 0, 0.7695, 0.25], ["P", "8f", 0.2401, 0.3986, 0.6371], ["O", "8f", 0.0522, 0.3009, 0.9555], ["O", "8f", 0.0904, 0.1583, 0.7203], ["O", "8f", 0.1386, 0.0727, 0.3344], ["O", "8f", 0.1684, 0.4984, 0.6298], ["O", "8f", 0.1758, 0.3383, 0.4205], ["O", "8f", 0.241, 0.329, 0.8307]], "relaxed_in": "r²SCAN", "starting_structure": "a calculated one from the Materials Project"}, "ground_state": {"method": "r²SCAN", "program": "dft", "energy_above_hull_meV_per_atom": 0, "magnetic_order": "none"}, "notes_on_the_results": {"notes": ["Every transition is moved up by 1.33 eV, which makes the least direct gap 3.04 eV, as in HSE06. The band gap in HSE06 is 2.99 eV, and without phonons nothing is absorbed between the two.", "The transition across r²SCAN's least direct gap, at Γ, is forbidden or nearly so: its Kane energy 2|p|²/m is under 0.01 eV. No transition at that point up to 3.0 eV higher has a mean Kane energy of 1 eV.", "Direct absorption that is under 1 per μm, but can still matter in a thick piece, begins at the least direct gap of 3.04 eV.", "Some polarisation reaches 1 per μm at 4.03 eV, and at 4.59 eV all of them do, a spread of 0.56 eV. The first polarisation lies perpendicular to the bc plane and the last nearly perpendicular to the ab plane, 74° apart.", "Up to 10 eV, the mean ε₂, smoothed, has a peak of 2.3 at 8.4 eV.", "Sunlight (AM1.5G) offers 1.9 mA/cm² above the band gap of 2.99 eV, of which a film 500 nm thick on a mirror, with no reflection at its front, absorbs 0.2. With only the radiative loss of a perfect absorber with that gap, a film's efficiency would be 0.4%."]}, "run_times": {"this_property": ["HSE06 single point with band energies (40 atoms, 24 k-points, bands at 3 k-points): 49 s on 32 vCPUs (AMD EPYC).", "r²SCAN single point with independent-particle optics, 2 runs (40 atoms, 36 k-points): 24 s (1 k-point for the optics, 55 empty bands) and 10 min (110 empty bands) on 16 vCPUs (AMD EPYC).", "Together these used 3.3 vCPU-hours."]}}